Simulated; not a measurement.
{"formula": "Nd2MgRuO6", "space_group": "P2_1/c", "property": "orbital make-up of the electronic states", "method": {"name": "r²SCAN, with Löwdin's projections of the states", "program": "our DFT code", "known_error": "In our tests on 61 crystals, our DFT code and VASP agreed within 0.05 eV on a centre and 1 point on a share nine times in ten, but another choice of orbitals often changes a share by 10 to 60% of itself, and typically moves a centre by 0.1 eV, or by 0.3 for an early metal's d and 0.7 for a metal's p."}, "notes": ["Our DFT code projects the states on free atoms' orbitals, made orthogonal by Löwdin's method, and our own script averages over energy, so counts and shares are approximate.", "A shell's centre is the mean energy of the middle 80% of its filled states, over all its element's atoms, and its marks are the means around their 10% and 90% points. Its count includes its share of the bonds, so a formally empty shell has one too.", "What a shell has below the lowest energy that is counted, as in the 2s bands of N, O and F, is left out, so its count can be short.", "Energies are from the valence-band top, and states are counted down to −12 eV. A shell may have gaps between its marks, so its centre is a mean and needn't be a level. Weight in a distant band can pull a mark far out, and the centre too.", "The shares of the highest filled and the lowest empty state are means over any states that are degenerate with them. Those within 0.3 eV can differ, since a flatter band nearby can outweigh that state.", "The rest of the states lies in shells that aren't named, such as most elements' outer s, or in no orbital, as between the atoms. Most metals' empty p shells aren't projected on, so their neighbours' counts and shares take in part of that weight.", "The d shell of Nd is wide enough to take in part of the neighbours' states, so its weight in the filled states can be too high.", "The remaining notes are on the crystal's structure and ground state.", "Nd is calculated as trivalent, with its 4f electrons held in the core, so their moment and levels are left out. Its PAW file is pslibrary's, regenerated with an added f projector that was set by agreement with VASP.", "r²SCAN can choose the wrong magnetic order, or give one to a crystal that really has none."], "caution": "The crystal's structure or ground state is in some doubt; see the notes after the results.", "structure": {"cell": {"a": 5.47, "b": 5.692, "c": 9.437, "beta": 124.7}, "sites": [["Nd", "4e", 0.267, 0.0626, 0.7509], ["Mg", "2a", 0, 0, 0], ["Ru", "2d", 0.5, 0, 0.5], ["O", "4e", 0.1612, 0.0222, 0.2547], ["O", "4e", 0.2488, 0.6984, 0.0451], ["O", "4e", 0.3524, 0.2057, 0.0512]], "relaxed_in": "r²SCAN", "starting_structure": "a calculated one from the Open Quantum Materials Database"}, "values": {"filled_shells": {"Nd 5d": {"electrons_per_atom": 1.2, "centre_eV": -4.52, "lower_mark_eV": -6.3, "upper_mark_eV": -2.5}, "Ru 4d": {"electrons_per_atom": 5.9, "centre_eV": -4.03, "lower_mark_eV": -6.6, "upper_mark_eV": -0.4}, "O 2p": {"electrons_per_atom": 5.0, "centre_eV": -4.02, "lower_mark_eV": -6.2, "upper_mark_eV": -2.3}}, "shares_within_0.3_eV_of_the_valence_band_top_percent": {"Ru 4d": 62, "O 2p": 32, "Nd 5d": 3, "the rest": 3}, "shares_within_0.3_eV_of_the_conduction_band_bottom_percent": {"Ru 4d": 70, "O 2p": 24, "Nd 5d": 4, "the rest": 2}, "shares_of_the_highest_filled_state_percent": {"Ru 4d": 59, "O 2p": 37, "Nd 5d": 2, "the rest": 2}, "shares_of_the_lowest_empty_state_percent": {"Ru 4d": 67, "O 2p": 26, "Nd 5d": 5, "the rest": 3}, "other_spins_edge_below_the_valence_band_top_eV": 0.47, "other_spins_edge_above_the_conduction_band_bottom_eV": 1.87, "top_and_bottom_have_opposite_spins": false}, "ground_state": {"method": "r²SCAN", "program": "our DFT code", "energy_above_hull_meV_per_atom": 0, "magnetic_order_without_4f_moments": "ferromagnetic", "kind_of_order_is_decided_in_this_method": false}, "notes_on_the_results": {"notes": ["The remaining notes are on the crystal's structure and ground state.", "The magnetic order is undecided, since the lowest states are too close to rank with confidence.", "Without a U, the gap in r²SCAN of a compound with moments on an open d shell can be several times too narrow.", "The ground state leaves out spin–orbit coupling, which is strong on Ru, and can change or remove the moments, and with them the order and any gap."]}, "run_times": {"this_property": ["Our DFT code, r²SCAN single point with density of states (20 atoms, 120 k-points, 700-point k-mesh for the density of states, spin-polarised): 85 s on 16 vCPUs (AMD EPYC)."]}}